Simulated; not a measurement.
{"formula": "HfIrAl", "space_group": "Pnma", "property": "optical response and colour of a metal", "method": {"name": "r²SCAN", "program": "dft", "known_error": "In our tests on 21 metals, its reflectance near 633 nm missed the measured one by 4 percentage points in the median, but by 19 to 28 in copper, TiN and AuAl₂, and in an earlier test by 38 in VN."}, "notes": ["The spectrum is that of independent particles, without local fields or spin–orbit coupling. The free electrons' damping isn't calculated, but taken as 0.1 eV. The transitions between bands are smeared by 0.1 eV, and their lifetimes, which would smooth peaks and dips, are left out.", "A reflectance is a flat surface's at normal incidence, and the colour is that of its mirror reflection in daylight. They and ε are means over polarisations. The film is free-standing and has that mean ε, and the sunlight is AM1.5G. The sphere is far smaller than the wavelength, and a value for a range is a mean over photon energy. The dip is the lowest clear local minimum from 390 to 750 nm, and its place is only rough.", "The lowest plasmon is taken as the first energy at which ε₁ rises through zero with an ε₂ under 2, or under 5 if that zero is sharp. The strongest peak of energy loss can lie far higher. Over 8 eV ε₁ often grazes zero, so the plasmon can be many eV wide, and another zero could have counted. Its energy hasn't been tested against measurement."], "values": {"unscreened_plasma_energy_of_free_electrons_eV": 3.5, "least_unscreened_plasma_energy_over_polarisations_eV": 2.89, "polarisation_of_plasmon_and_onset": "along a", "lowest_plasmon_eV": 19.01, "interband_onset_eV": null, "reflectance_percent": {"450 nm": 48, "550 nm": 48, "633 nm": 52, "650 nm": 52}, "permittivity_at_633_nm": {"ε1": 2.9, "ε2": 20}, "dip_in_reflectance": {"wavelength_nm": 480, "reflectance_percent": 46}, "interband_ε2": {"0.5 eV": 32, "0.75 eV": 45, "1 eV": 44, "1.25 eV": 31, "1.5 eV": 24, "2 eV": 19, "3 eV": 19, "5 eV": 10}, "colour_CIELAB": {"L*": 75, "a*": 3, "b*": 1, "C*": 3}, "sunlight_absorbed_by_an_opaque_piece_percent": 45, "daylight_through_a_10_nm_film_percent": 26, "width_of_hyperbolic_range_eV": 0.0, "absorption_of_a_small_sphere_in_water_um2_per_um3": {"400 to 700 nm": 13, "700 to 1350 nm": 5.1}, "mean_interband_ε2_from_800_to_2500_nm": 36}, "structure": {"cell": {"a": 6.33, "b": 4.271, "c": 7.554}, "sites": [["Hf", "4c", 0.026, 0.25, 0.1777], ["Ir", "4c", 0.249, 0.25, 0.8819], ["Al", "4c", 0.1422, 0.25, 0.5587]], "relaxed_in": "r²SCAN", "starting_structure": "a calculated one from the Open Quantum Materials Database"}, "ground_state": {"method": "r²SCAN", "program": "dft", "energy_above_hull_meV_per_atom": 0, "magnetic_order": "none"}, "notes_on_the_results": {"notes": ["The free electrons' plasma energy is 3.50 eV (3.8 along a, 3.7 along b and 2.9 along c). The plasmon is given for light polarised along a, where the crystal conducts best. That polarisation's ε₁ first rises through zero at 0.59 eV, but with an ε₂ of 46 that is too damped to count as a plasmon. The lowest zero that is sharp, or has little loss, is the plasmon at 19.01 eV.", "Up to 8 eV, the mean ε₂ of the transitions between bands has a local peak of 48 at 0.9 eV. For light polarised along a, the ε₂ of the transitions between bands is already over 1 at 0.3 eV, the lowest energy that is looked at, so no onset is given. A clear window, in which it stays under 1 just above the plasmon, is looked for only where the plasmon lies under 5 eV.", "At 633 nm, by axis, ε is −3.2 + 24i along a, 1.6 + 14i along b and 10 + 22i along c. Depending on the polarisation, it reflects 59% along a, 46% along b and 50% along c, a contrast of 13 points.", "The absorption of a small sphere of it in water has no strong, clear peak between 0.5 and 5 eV, but rises to 47 μm² per μm³ by 5 eV. The sphere's plasmon needs ε₁ near −3.5 and a small ε₂.", "From 4.56 eV to 6.57 eV, ε₁ is negative for one polarisation and positive for another, and that is the widest of several such stretches. But to count as hyperbolic it has to be larger in size than ε₂ in both, and no such range is 0.05 eV wide. Within that stretch it comes nearest at 4.89 eV, where ε is −1.8 + 9.8i along a, 1.8 + 9.8i along b and −0.18 + 11i along c."]}, "run_times": {"this_property": ["r²SCAN single point with independent-particle optics (12 atoms, 280 k-points, 140-point k-mesh for the optics, 195 bands, k·p interpolation between the k-points): 2.8 min on 4 vCPUs (AMD EPYC)."]}}